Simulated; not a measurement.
{"reaction": "BiH2(iPr) → BiH3 + propene", "what": "β-Hydride elimination from iPr in dihydrido(isopropyl)bismuth, in the gas", "ligands": {"iPr": "isopropyl"}, "about": "Each species is calculated as one uncharged molecule in vacuum, in its lowest form found, whatever its form in a real solid, liquid or vapour. Molecules are chosen to fill series, and some have never been made.", "series": ["β-Hydride elimination from iPr in MH2(iPr), in the gas", "β-Hydride elimination from X in BiH2X, in the gas"], "method": {"program": "The DFT code, in Gaussian basis sets, with all electrons and scalar relativity (X2C).", "structures": "Shapes, conformers and spins were searched with the learned potential OrbMol-v2. The lowest few of each spin were then relaxed in PBE0-D3(BJ), which also gave the harmonic vibrations. That used x2c-TZVPPall on C and H, and the energies' basis on other atoms.", "energies": "Single points on those structures, each with a search for lower electronic states, in x2c-TZVPPall (quadruple zeta from K on) with added diffuse functions, and with no counterpoise correction. Open shells are unrestricted, and so is a singlet where that lowers it. Each species has the spin that is lowest in ωB97M-V, which is the main method. ωB97M(2) is a double hybrid.", "CCSD(T)": "On restricted Hartree–Fock orbitals, in x2c-TZVPPall, plus MP2's change on going to x2c-QZVPPall with added diffuse functions. Hf to Hg instead have cc-pwCVTZ-PP and cc-pwCVQZ-PP, with core potentials. The valence is correlated, with any shells just under it, and the rest is frozen. It isn't extrapolated to a complete basis.", "thermal_terms": "An ideal gas at 1 bar, of rigid rotors with PBE0-D3(BJ)'s unscaled harmonic vibrations. The entropy of modes under about 100 cm⁻¹ is damped by Grimme's formula. Only one conformer counts, so entropies and free energies of floppy molecules are rough. All the methods share these terms, and the spin–orbit shift.", "charges_and_bond_orders": "Intrinsic charges and spin populations come from the DFT code's own form of intrinsic atomic orbitals, and bond orders are Wiberg–Mayer indices in similar orbitals.", "spin_orbit_coupling": "Its shift is that of self-consistent two-component PBE0, in a triple-zeta basis with spin–orbit core potentials on heavy atoms. A light degenerate radical has its first-order lowering instead, and a free F, Cl or Br atom has its hydride's shift plus that lowering (an atom's from the DFT code's built-in PBE atom)."}, "check_against_measurements": "This kind of step is unchecked, as the check had no such case. On 16 measured enthalpies of reductive elimination (of H2, CH4, SiH4 or a halogen, mostly from groups 13 and 14), ωB97M-V is off by a mean of 11 kJ/mol (3.7%), and passes the marks that were set beforehand.", "check_of_the_search": "Of 139 random reactions that were searched again, with 2.5 times the effort and other random starts, 0 of 263 species and 2 of 32 saddles came out over 4 kJ/mol lower. The largest fall in a barrier was 41 kJ/mol (13%). The reaction enthalpies moved by a mean of 0.1 kJ/mol (0.04%). That leaves out 1 whose repeat hadn't ended.", "products_less_reactants": {"enthalpy_at_298_K_kJ_per_mol": {"ωB97M-V": 86.0, "PBE0-D3(BJ)": 98.5, "r²SCAN-D4": 91.0, "ωB97M(2)": 91.8, "CCSD(T)": 89.9}, "agreement": "The 5 values agree on its sign. They span 12 kJ/mol, or 15% of ωB97M-V's.", "its_parts_kJ_per_mol": {"ωB97M-V electronic energy": 102.5, "spin–orbit shift": 1.3, "PBE0-D3(BJ) zero-point energy": -20.7, "heating to 298 K": 2.9}, "PBE0-D3(BJ)_entropy_at_298_K_J_per_mol_K": 152, "ωB97M-V_Gibbs_energy_at_1_bar_kJ_per_mol": {"298 K": 41, "500 K": 10, "700 K": -21}, "D3(BJ)_dispersion's_part_of_PBE0's_value_kJ_per_mol": 11.5}, "barrier": {"path": "One step, in the reactant's spin, in which a hydrogen moves from the ligand's β carbon to the centre, through a four-membered ring. No other mechanism was searched, and one may be faster.", "search": "This one came from the shape of the saddle of a close homologue, and was refined in ωB97M-V. It was followed downhill to both sides in ωB97M-V too.", "check_against_measurements": "This reaction counts as unchecked, as the check had too few cases like it. A check on 9 measured activation energies (of β-hydride elimination from alkyls of B, Al and Ga, and of the decay of SiH4, Si2H6 and GeH4) missed its marks, as only 5 gave a saddle in PBE0. With ωB97M-V added for such saddles, 9 of the same cases give one, and ωB97M-V is off by a mean of 10 kJ/mol (6.3%), and most on Si2H6, whose saddle lies under its products. Its changes between like molecules are 83% off, and too few are clear for a verdict.", "notes": ["PBE0-D3(BJ) gave no saddle here that could be followed down to both sides, so for this barrier the structures and vibrations of the saddle and the reactants are ωB97M-V's."], "from_the_separate_reactants_to_the_saddle_without_tunnelling": {"enthalpy_at_298_K_kJ_per_mol": {"ωB97M-V": 224.9, "PBE0-D3(BJ)": 202.9, "r²SCAN-D4": 188.8, "ωB97M(2)": 225.0, "CCSD(T)": 208.9}, "agreement": "The 5 values agree on its sign. They span 36 kJ/mol, or 16% of ωB97M-V's.", "its_parts_kJ_per_mol": {"ωB97M-V electronic energy": 245.8, "spin–orbit shift": -2.7, "ωB97M-V zero-point energy": -18.0, "heating to 298 K": -0.2}, "ωB97M-V_entropy_at_298_K_J_per_mol_K": 6, "ωB97M-V_Gibbs_energy_at_1_bar_kJ_per_mol": {"298 K": 223, "500 K": 222, "700 K": 221}, "D3(BJ)_dispersion's_part_of_PBE0's_value_kJ_per_mol": 0.4}, "saddle_in_ωB97M-V_with_PBE0's_charges_and_orders": {"imaginary_wavenumber_cm⁻¹": 1114, "breaking": [{"bond": "C–H", "length_Å": 1.371, "order": 0.49}, {"bond": "Bi–C", "length_Å": 2.962, "order": 0.52}], "forming": [{"bond": "Bi–H", "length_Å": 2.029, "order": 0.49}], "moving_hydrogen's_intrinsic_charge_e": 0.07, "centre's_intrinsic_charge_e": 0.22, "atoms_Å": "Bi 0.000 0.000 0.000; H 1.268 1.227 0.171; H -1.205 1.150 0.737; C 2.201 -2.830 -0.691; C 2.500 -1.369 -0.804; C 2.175 -0.637 -1.942; H 1.274 -3.082 -1.210; H 2.998 -3.421 -1.155; H 2.114 -3.153 0.343; H 3.119 -0.912 -0.043; H 2.715 0.284 -2.129; H 1.914 -1.200 -2.835; H 0.935 -0.071 -1.799"}}, "rates": {"method": "Transition-state theory for this one path, with no tunnelling or recrossing. It's capped where the step or its reverse would outrun the collisions of hard spheres 5 Å across. It's the forward rate alone, in the high-pressure limit, so a small molecule at a reactor's pressure can be far slower, and a surface far faster. The rates aren't checked against measurements, and an error of 10 kJ/mol changes one 8-fold at 300 °C. The methods share their entropies, whose error can be tenfold too, and isn't in the spread.", "200 °C": {"log10_of_the_rate_per_s": {"ωB97M-V": -11.5, "PBE0-D3(BJ)": -9.1, "r²SCAN-D4": -7.5, "ωB97M(2)": -11.5, "CCSD(T)": -9.8}, "spread_across_methods_in_powers_of_ten": 4.0, "in_ωB97M-V": {"set_by": "the saddle", "ΔH_kJ_per_mol": 225, "log10_of_the_prefactor_of_exp(−ΔH/RT)_per_s": 13.3}}, "300 °C": {"log10_of_the_rate_per_s": {"ωB97M-V": -7.1, "PBE0-D3(BJ)": -5.1, "r²SCAN-D4": -3.8, "ωB97M(2)": -7.1, "CCSD(T)": -5.6}, "spread_across_methods_in_powers_of_ten": 3.3, "in_ωB97M-V": {"set_by": "the saddle", "ΔH_kJ_per_mol": 225, "log10_of_the_prefactor_of_exp(−ΔH/RT)_per_s": 13.4}}, "400 °C": {"log10_of_the_rate_per_s": {"ωB97M-V": -4.0, "PBE0-D3(BJ)": -2.3, "r²SCAN-D4": -1.2, "ωB97M(2)": -4.0, "CCSD(T)": -2.7}, "spread_across_methods_in_powers_of_ten": 2.8, "in_ωB97M-V": {"set_by": "the saddle", "ΔH_kJ_per_mol": 225, "log10_of_the_prefactor_of_exp(−ΔH/RT)_per_s": 13.5}}}, "species": [{"species": "BiH2(iPr)", "name": "dihydrido(isopropyl)bismuth", "formula": "C3H9Bi", "spin": "singlet", "starts_relaxed": {"by the learned potential": 24, "by DFT, until clearly higher": 2}, "in_PBE0-D3(BJ)": {"bonds_to_the_centre": [{"ligand": "H", "count": 2, "distances_Å": {"Bi–H": 1.789}, "bond_order": 0.98, "relaxed_force_constant_N_per_m": 195, "ligand's_intrinsic_charge_e": -0.11}, {"ligand": "iPr", "count": 1, "distances_Å": {"Bi–C": 2.28}, "bond_order": 0.92, "relaxed_force_constant_N_per_m": 162, "ligand's_intrinsic_charge_e": -0.16}], "angles_degrees": {"C–Bi–H": [93], "H–Bi–H": [91]}, "centre's_charge_e": {"intrinsic": 0.38, "Bader": 0.83}, "dipole_moment_D": 1.06, "highest_filled_level_eV": -6.77, "orbital_gap_eV": 6.21, "zero_point_energy_kJ_per_mol": 276.7, "entropy_at_298_K_J_per_mol_K": 354, "strongest_harmonic_infrared_bands_[cm⁻¹,km/mol]": [[572, 46], [1173, 35], [1813, 490], [3018, 96], [3116, 45]], "atoms_Å": "Bi 0.000 0.000 0.000; H -0.447 1.199 1.250; H -1.287 -1.104 0.574; C -0.743 2.268 -2.024; C -1.353 0.958 -1.565; C -1.564 -0.015 -2.707; H -1.377 2.744 -2.781; H 0.240 2.117 -2.480; H -0.625 2.977 -1.202; H -2.295 1.143 -1.049; H -0.620 -0.273 -3.196; H -2.211 0.427 -3.475; H -2.034 -0.943 -2.376"}}, {"species": "BiH3", "name": "bismuth trihydride", "formula": "H3Bi", "spin": "singlet", "starts_relaxed": {"by the learned potential": 16, "by DFT, until clearly higher": 3}, "in_PBE0-D3(BJ)": {"bonds_to_the_centre": [{"ligand": "H", "count": 3, "distances_Å": {"Bi–H": 1.785}, "bond_order": 0.99, "relaxed_force_constant_N_per_m": 199, "ligand's_intrinsic_charge_e": -0.1}], "angles_degrees": {"H–Bi–H": [90]}, "centre's_charge_e": {"intrinsic": 0.28, "Bader": 0.84}, "dipole_moment_D": 1.04, "highest_filled_level_eV": -7.7, "orbital_gap_eV": 7.14, "zero_point_energy_kJ_per_mol": 46.7, "entropy_at_298_K_J_per_mol_K": 241, "strongest_harmonic_infrared_bands_[cm⁻¹,km/mol]": [[755, 44], [775, 25], [1829, 207], [1839, 478]], "atoms_Å": "Bi 0.000 0.000 0.000; H 1.540 -0.833 -0.344; H 0.886 1.495 0.410; H 0.079 -0.530 1.702"}}, {"species": "propene", "name": "propene", "formula": "C3H6", "smiles": "C=CC", "spin": "singlet"}], "run_times": ["search over shapes, conformers and spins, with the learned potential OrbMol-v2, 3 runs (4 to 13 atoms): 15 to 41 s each on 4 vCPUs (AMD EPYC).", "PBE0-D3(BJ) relaxations and vibrations, in the DFT code (13 atoms): 154 s on 8 vCPUs (AMD EPYC).", "single points in four functionals, with PBE0's charges and bond orders, in the DFT code, 3 runs (13 atoms): 57 to 221 s each on 8 vCPUs (AMD EPYC).", "PBE0-D3(BJ) relaxations and vibrations, in the DFT code, 2 runs (4 to 9 atoms): 12 to 51 s each on 4 vCPUs (AMD EPYC).", "single points in four functionals, with PBE0's charges and bond orders, in the DFT code, 2 runs (4 to 9 atoms): 17 to 27 s each on 4 vCPUs (AMD EPYC).", "PBE0 single points without and with spin–orbit coupling, in the DFT code, 5 runs (4 to 13 atoms): 3 to 12 s each on 4 vCPUs (AMD EPYC).", "CCSD(T) in a triple-zeta basis, and MP2 in a quadruple-zeta one, in the DFT code, 3 runs (13 atoms): 30 to 51 s each on 16 vCPUs (AMD EPYC).", "CCSD(T) in a triple-zeta basis, and MP2 in a quadruple-zeta one, in the DFT code, 2 runs (4 to 9 atoms): 7 to 10 s each on 8 vCPUs (AMD EPYC).", "search for the saddle point, with the learned potential OrbMol-v2 (13 atoms): 183 s on 4 vCPUs (AMD EPYC).", "PBE0-D3(BJ) saddle search and vibrations, in the DFT code (13 atoms): 1,383 s on 8 vCPUs (Intel Xeon).", "ωB97M-V saddle search, relaxations and vibrations, in the DFT code (13 atoms): 1,073 s on 8 vCPUs (Intel Xeon)."]}